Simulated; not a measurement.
{"title": "C₂H₄(g) → C₂H₄*, at a bare Si atom on otherwise H-covered 3C-SiC(001)-2×1", "sort": "addition to dangling bonds", "process": "epitaxy on 3C-SiC from the vapour, or its doping, pretreatment or contamination", "equation": "C₂H₄(g) → C₂H₄*", "surface": "H-covered 3C-SiC(001)-2×1: rows of dimers, eight to a cell, on the face that ends in Si. Each dangling bond bears H, except at the reacting site. The site is the two atoms of one dimer (Si and Si), of which the first bears nothing and the second H. The step takes place at the first of those two atoms. What it costs to uncover a site isn't counted. In the equation, * marks a group on the surface.", "molecules": ["ethylene"], "series": [{"series": "addition to dangling bonds, as the crystal changes (reaction: C₂H₄(g) → C₂H₄*; face: (001)-2×1; cover of the other sites: H; other atom's group: H)", "what_changes": "the crystal", "here": "3C-SiC, at a bare Si atom"}, {"series": "addition to dangling bonds, as the reaction changes (crystal: 3C-SiC; face: (001)-2×1; cover of the other sites: H; other atom's group: H; at a bare Si atom)", "what_changes": "the reaction", "here": "C₂H₄(g) → C₂H₄*"}], "method": {"slab": "The slab has 7 atomic layers, and was built at the bulk's r²SCAN+rVV10 lattice constants. Its lowest two layers are held, as is the underside's ending of H on dimers. The top's reconstruction and cover were chosen, and weren't tested against others. For this record DFT relaxed all but the 48 held atoms of the slab's 143 (Si₆₄C₄₈H₃₁), in a periodic cell of 12.31 by 12.31 Å at 90° (1.52 nm²) that is 25 Å high.", "dft": "Plane-wave PAW DFT in our DFT code, with a cutoff of 510 eV (around which the plane waves fade out), a 2×2 mesh of k-points shifted from Γ by 0.5 and 0.5 of a step, Gaussian smearing of 0.02 eV and a dipole correction. Each gas is one molecule in a box, at the same cutoff. Structures were converged on r²SCAN+rVV10's own forces, to 0.03 eV/Å unless a doubt says otherwise, by our optimiser, in which a learned potential only chooses the next point. Each energy is then a single point with a search for lower electronic states, magnetic ones included. The values in HSE06-D3(BJ), rev-vdW-DF2, RPBE and ωB97M-V are such single points on r²SCAN+rVV10's structures, and not those methods' own minima or saddles. RPBE has no dispersion term, so can put a state that dispersion binds, as it does a large adsorbed molecule, far too high.", "search": "Paths were searched with the potential PET-MAD (PET-MAD-S 1.6, learned from r²SCAN without spin), with D3(BJ) added. From 1 choice of reacting atoms it relaxed 80 poses with the bonds half made, tried to climb from 11 of them to saddles, and drove the bonds from 10 other starts, and found 10 paths, repeats included. One of the lowest paths was then tried in DFT. Each saddle has a negative curvature in DFT, and was followed down on both sides. A lower path, or another reaction altogether, may exist. Any barrier between the gas and the path's start wasn't searched for in DFT.", "zero_point_terms": "They are harmonic, from the vibrations of 13 atoms at and around the reacting bonds, with all the others held. Each is for r²SCAN+rVV10's own states, and needn't suit a method whose value is between others."}, "known_errors": ["This sort of step missed our check against measurements. Against the measured activation energy of acetylene's sticking on Si(001), with zero-point terms added and the lowest of our mechanisms, r²SCAN+rVV10 was 0.50 eV too low (311% of its size). On the same structures the error was 0.48 eV (302%) in HSE06-D3(BJ), 0.41 eV (255%) in rev-vdW-DF2, 0.01 eV (6%) in RPBE. An apparent activation energy of sticking is only a rough measure of the saddle's energy from the gas.", "In 94 random steps of this kind, a second search with two to four times the tries found a path more than 0.1 eV lower, or one with no barrier, in 6, where barriers averaged 1.0 eV. Six slower ones hadn't ended, and neither search can find a mechanism that wasn't among its routes.", "On our structures, mostly of non-metals, VASP's single points repeated 133 of r²SCAN+rVV10's barriers to 0.008 eV on average (1% of their mean size), and 159 reaction energies to 0.012 eV (1%). A finer k-mesh moved such values by under 0.01 eV on average (under 1%), and by 0.17 eV at most.", "Energies are electronic ones, extrapolated to no smearing, with no zero-point, thermal or entropy terms and no spin–orbit coupling. They hold for this slab and coverage, and the slab's size wasn't varied for this case."], "reacting_bonds": {"site_and_mechanism": "one C atom bonds to the bare site", "bonds_to_form": ["C144–Si11"]}, "outcome": "One saddle was found on the path.", "values": [{"quantity": "barrier", "definition": "The energy of the saddle less that of the path's start.", "eV": {"r²SCAN+rVV10": 0.03, "HSE06-D3(BJ)": 0.03, "rev-vdW-DF2": 0.04, "RPBE": 0.15, "ωB97M-V": 0.11}, "agreement": "The slab's 4 methods with dispersion span 0.08 eV.", "zero_point_term_to_add_eV": {"r²SCAN+rVV10": -0.01}}, {"quantity": "saddle's energy from the gas", "definition": "The energy of the saddle less that of the reactants apart. It's negative where the saddle lies below the gas's level.", "eV": {"r²SCAN+rVV10": -0.17, "HSE06-D3(BJ)": -0.23, "rev-vdW-DF2": -0.15, "RPBE": 0.28, "ωB97M-V": -0.14}, "agreement": "The slab's 4 methods with dispersion agree on the sign, and span 0.09 eV, or 53% of r²SCAN+rVV10's value. RPBE, without dispersion, has the opposite sign to r²SCAN+rVV10.", "zero_point_term_to_add_eV": {"r²SCAN+rVV10": 0.03}}, {"quantity": "reverse barrier", "definition": "The energy of the saddle less that of the path's end.", "eV": {"r²SCAN+rVV10": 0.71, "HSE06-D3(BJ)": 0.77, "rev-vdW-DF2": 0.49, "RPBE": 0.38, "ωB97M-V": 0.75}, "agreement": "The slab's 4 methods with dispersion span 0.28 eV, or 39% of r²SCAN+rVV10's value.", "zero_point_term_to_add_eV": {"r²SCAN+rVV10": 0.01}}, {"quantity": "largest rise", "definition": "Each method's own largest rise from one state to a later one, between the reactants and the products, among the states that it calculated. In r²SCAN+rVV10 it's from the path's start to the saddle.", "eV": {"r²SCAN+rVV10": 0.03, "HSE06-D3(BJ)": 0.03, "rev-vdW-DF2": 0.04, "RPBE": 0.28, "ωB97M-V": 0.11}, "agreement": "The slab's 4 methods with dispersion span 0.08 eV.", "zero_point_term_to_add_eV": {"r²SCAN+rVV10": -0.01}}, {"quantity": "adsorption energy", "definition": "The energy of the path's start less that of the reactants apart. It's negative where the gas binds, before it reacts. Only places near the reacting sites were searched.", "eV": {"r²SCAN+rVV10": -0.21, "HSE06-D3(BJ)": -0.26, "rev-vdW-DF2": -0.19, "RPBE": 0.13, "ωB97M-V": -0.25}, "agreement": "The slab's 4 methods with dispersion agree on the sign, and span 0.07 eV, or 33% of r²SCAN+rVV10's value. RPBE, without dispersion, has the opposite sign to r²SCAN+rVV10.", "zero_point_term_to_add_eV": {"r²SCAN+rVV10": 0.04}}, {"quantity": "reaction energy", "definition": "The energy of the path's end less that of the reactants apart. It's negative where the step releases energy. The product is the minimum in which this path ends, and may not be the lowest.", "eV": {"r²SCAN+rVV10": -0.88, "HSE06-D3(BJ)": -1.0, "rev-vdW-DF2": -0.64, "RPBE": -0.09, "ωB97M-V": -0.89}, "agreement": "The slab's 4 methods with dispersion agree on the sign, and span 0.36 eV, or 41% of r²SCAN+rVV10's value. RPBE, without dispersion, has the same sign as r²SCAN+rVV10.", "zero_point_term_to_add_eV": {"r²SCAN+rVV10": 0.02}}], "rate_constants": {"about": "log₁₀ of rates in s⁻¹ over one saddle at one site, by harmonic transition-state theory. Each takes its method's energies, and r²SCAN+rVV10's quantum vibrations of the atoms that the zero-point terms cover, with those under 50 cm⁻¹ raised to that. The spread is that of the methods with dispersion. It isn't the whole error, since tunnelling, other paths, anharmonic motion and the other atoms' entropy are left out. None is given where a barrier is too low for the theory, or from a molecule that the method binds by under 3kT. They haven't been checked against measurements, and aren't rates of growth or etching.", "tables": [{"of": "From the gas over the saddle. It's for a free site and an ideal gas at 1 Torr, and holds while adsorbed molecules mostly desorb again. None is given where they would mostly fill the site.", "rates": [{"celsius": 1100, "log10_per_second": {"r²SCAN+rVV10": 3.2, "HSE06-D3(BJ)": 3.4, "rev-vdW-DF2": 3.1, "RPBE": 1.6, "ωB97M-V": 3.1}, "spread_in_decades": 0.3}, {"celsius": 1350, "log10_per_second": {"r²SCAN+rVV10": 3.3, "HSE06-D3(BJ)": 3.5, "rev-vdW-DF2": 3.2, "RPBE": 1.9, "ωB97M-V": 3.2}, "spread_in_decades": 0.3}, {"celsius": 1600, "log10_per_second": {"r²SCAN+rVV10": 3.3, "HSE06-D3(BJ)": 3.5, "rev-vdW-DF2": 3.3, "RPBE": 2.1, "ωB97M-V": 3.2}, "spread_in_decades": 0.3}]}, {"of": "Backwards from the path's end over the saddle.", "rates": [{"celsius": 1100, "log10_per_second": {"r²SCAN+rVV10": 10.6, "HSE06-D3(BJ)": 10.4, "rev-vdW-DF2": 11.4, "RPBE": 11.9, "ωB97M-V": 10.5}, "spread_in_decades": 1.0}, {"celsius": 1350, "log10_per_second": {"r²SCAN+rVV10": 11.0, "HSE06-D3(BJ)": 10.9, "rev-vdW-DF2": 11.7, "RPBE": 12.1, "ωB97M-V": 10.9}, "spread_in_decades": 0.8}, {"celsius": 1600, "log10_per_second": {"r²SCAN+rVV10": 11.3, "HSE06-D3(BJ)": 11.2, "rev-vdW-DF2": 11.9, "RPBE": 12.2, "ωB97M-V": 11.2}, "spread_in_decades": 0.7}]}]}, "notes": ["In the potential, 10 of the 10 paths that were found reached the product with no saddle."], "states": {"about": "All of these are r²SCAN+rVV10's, unless a key names another method. An atom's number is its place in the cell, and a bonded neighbour is any atom within about 1.3 times the sum of the covalent radii, which at a saddle can be a mere contact. Energies count from the surface before the step, with any arriving gas far away. An imaginary wavenumber is from DFT's curvature along a direction that the optimiser's model gave, so its size is a lower limit. Stiff vibrations are the harmonic ones above 1300 cm⁻¹, of the atoms around the reacting bonds alone. Bader's charges are left out where their basins were doubtful, and on a slab with covalent bonds between like atoms, where their signs can mislead. Löwdin's are on another scale, and are too positive by the electrons that their orbitals miss, as their mean shows. Atoms' moments are Hirshfeld's. A slab's gap and edges are those of the whole thin slab at its k-points, surface states and underside included, so they aren't the material's own. Those points omit Γ, so they can overstate even the slab's gap, and serve only to compare states. Where a molecule has no bound empty level, its LUMO is a state of its box. The dipole is the whole cell's, and is positive where its positive end is on top.", "in_order": [{"state": "the surface before the step", "is": "a minimum", "stiff_vibrations_per_cm": [2206], "bonded_neighbours_Å": {"Si11": "C23 1.89, C27 1.89, Si12 2.39"}, "loewdin_charges_e": {"Si11": 0.49, "mean of all atoms": 0.04}, "moments_muB": {"cell": 1.0, "Si11": 0.58}, "gap_eV": {"r²SCAN+rVV10": 1.61, "HSE06-D3(BJ)": 2.01}, "band_edges_from_the_vacuum_eV": {"r²SCAN+rVV10": {"highest_filled": -5.09, "lowest_empty": -3.47}, "HSE06-D3(BJ)": {"highest_filled": -5.32, "lowest_empty": -3.32}}, "dipole_e_Å": 0.11}, {"state": "the arriving gas", "is": "a molecule of C₂H₄", "stiff_vibrations_per_cm": [1384, 1472, 1683, 3119, 3139, 3196, 3226], "bonded_neighbours_Å": {"C144": "H146 1.08, H147 1.08, C145 1.32"}, "loewdin_charges_e": {"C144": -0.29, "mean of all atoms": 0.04}, "homo_lumo_gap_eV": {"r²SCAN+rVV10": 6.24, "HSE06-D3(BJ)": 7.1}}, {"state": "the path's start", "is": "a minimum", "energy_eV": -0.21, "lengths_Å": {"C144–Si11": 3.5}, "stiff_vibrations_per_cm": [1376, 1470, 1671, 2208, 3122, 3133, 3193, 3220], "bonded_neighbours_Å": {"Si11": "C27 1.89, C23 1.89, Si12 2.38", "C144": "H147 1.08, H146 1.08, C145 1.33"}, "loewdin_charges_e": {"Si11": 0.5, "C144": -0.29, "mean of all atoms": 0.04}, "moments_muB": {"cell": 1.0, "Si11": 0.56}, "gap_eV": {"r²SCAN+rVV10": 1.59, "HSE06-D3(BJ)": 1.99}, "dipole_e_Å": 0.14}, {"state": "the saddle", "is": "a saddle", "energy_eV": -0.17, "lengths_Å": {"C144–Si11": 2.79}, "imaginary_wavenumber_per_cm": 102, "stiff_vibrations_per_cm": [1322, 1462, 1588, 2198, 3122, 3136, 3199, 3227], "bonded_neighbours_Å": {"Si11": "C23 1.90, C27 1.90, Si12 2.38", "C144": "H146 1.08, H147 1.08, C145 1.35"}, "loewdin_charges_e": {"Si11": 0.54, "C144": -0.31, "mean of all atoms": 0.04}, "moments_muB": {"cell": 1.0, "Si11": 0.45, "C145": 0.23}, "gap_eV": {"r²SCAN+rVV10": 1.5, "HSE06-D3(BJ)": 1.84}, "dipole_e_Å": 0.19}, {"state": "the path's end", "is": "a minimum", "energy_eV": -0.88, "lengths_Å": {"C144–Si11": 1.92}, "stiff_vibrations_per_cm": [1426, 1461, 2205, 3022, 3092, 3144, 3244], "bonded_neighbours_Å": {"Si11": "C23 1.90, C27 1.90, C144 1.92, Si12 2.37", "C144": "H146 1.09, H147 1.09, C145 1.47, Si11 1.92"}, "loewdin_charges_e": {"Si11": 0.8, "C144": -0.52, "mean of all atoms": 0.04}, "moments_muB": {"cell": 1.0, "C145": 0.67}, "gap_eV": {"r²SCAN+rVV10": 1.96, "HSE06-D3(BJ)": 2.58}, "dipole_e_Å": 0.18}]}, "structures": {"about": "Positions in Å of the reacting groups and the atoms that hold them, with the vacuum along +z. The slab is periodic in its plane, so two bonded atoms may be printed a cell apart. The minima and saddles are r²SCAN+rVV10's.", "the path's start": "Si11 6.50 6.16 13.79; Si12 8.88 6.16 13.79; C23 6.17 4.61 12.76; C27 6.17 7.71 12.75; C144 6.77 5.21 17.15; C145 7.78 4.36 17.23; H146 5.75 4.88 16.99; H147 6.92 6.28 17.26; H148 7.63 3.29 17.13; H149 8.80 4.69 17.39", "the saddle": "Si11 6.50 6.16 13.81; Si12 8.88 6.16 13.79; C23 6.17 4.60 12.77; C27 6.17 7.71 12.75; C144 6.03 5.66 16.51; C145 7.15 5.07 16.95; H146 5.16 5.08 16.22; H147 5.87 6.73 16.61; H148 7.26 3.99 16.93; H149 7.99 5.64 17.32", "the path's end": "Si11 6.53 6.15 13.83; Si12 8.90 6.16 13.77; C23 6.18 4.61 12.78; C27 6.17 7.69 12.79; C144 5.89 6.02 15.64; C145 6.97 5.55 16.52; H146 5.05 5.32 15.65; H147 5.50 7.00 15.93; H148 7.12 4.50 16.71; H149 7.70 6.25 16.92"}, "run_times": ["relaxations with the learned potential PET-MAD and D3(BJ) (143 atoms): 43 s on 8 vCPUs (AMD EPYC).", "search for the step's paths with the learned potential PET-MAD and D3(BJ) (149 atoms): 832 s on 16 vCPUs (Intel Xeon).", "r²SCAN+rVV10 relaxation in our DFT code, with the learned potential PET-MAD choosing the steps (143 atoms): 181 s on 16 vCPUs (AMD EPYC).", "r²SCAN+rVV10 single point in our DFT code, with a search for lower electronic states, 4 runs (143 to 149 atoms): 218 to 333 s each on 16 vCPUs (AMD EPYC, AMD EPYC 9755, Intel Xeon).", "r²SCAN+rVV10 relaxation of a molecule in our DFT code, with the learned potential PET-MAD choosing the steps (6 atoms): 15 s on 8 vCPUs (AMD EPYC).", "r²SCAN+rVV10 single point of a molecule in our DFT code, with a search for lower electronic states (6 atoms): 28 s on 8 vCPUs (AMD EPYC).", "r²SCAN+rVV10 search for saddles and their ends in our DFT code, with the learned potential PET-MAD choosing the steps (149 atoms): 2,539 s on 16 vCPUs (AMD EPYC).", "rev-vdW-DF2 single point of a molecule in our DFT code, with a search for lower electronic states (6 atoms): 9 s on 8 vCPUs (AMD EPYC).", "RPBE single point of a molecule in our DFT code, with a search for lower electronic states (6 atoms): 5 s on 8 vCPUs (AMD EPYC).", "HSE06-D3(BJ) single point of a molecule in our DFT code, with a search for lower electronic states (6 atoms): 13 s on 8 vCPUs (AMD EPYC).", "ωB97M-V single point of a molecule in our DFT code, with a search for lower electronic states (6 atoms): 30 s on 8 vCPUs (AMD EPYC).", "rev-vdW-DF2 single point in our DFT code, with a search for lower electronic states (143 atoms): 141 s on 16 vCPUs (Intel Xeon).", "RPBE single point in our DFT code, with a search for lower electronic states (143 atoms): 157 s on 16 vCPUs (Intel Xeon).", "HSE06-D3(BJ) single point in our DFT code, with a search for lower electronic states (143 atoms): 34 s on one H100.", "ωB97M-V single point in our DFT code, with a search for lower electronic states (143 atoms): 78 s on one H100.", "rev-vdW-DF2 single points on 3 structures in our DFT code, with a search for lower electronic states (149 atoms): 447 s on 16 vCPUs (AMD EPYC).", "RPBE single points on 3 structures in our DFT code, with a search for lower electronic states (149 atoms): 282 s on 16 vCPUs (AMD EPYC).", "HSE06-D3(BJ) single points on 3 structures in our DFT code, with a search for lower electronic states (149 atoms): 56 s on one H100.", "ωB97M-V single points on 3 structures in our DFT code, with a search for lower electronic states (149 atoms): 256 s on one H100.", "r²SCAN+rVV10 force constants by finite differences in our DFT code, 4 runs (143 to 149 atoms): 1,467 to 3,354 s each on 16 vCPUs (AMD EPYC, AMD EPYC 9755, Intel Xeon, Intel Xeon 6975P-C).", "r²SCAN+rVV10 force constants by finite differences in our DFT code (6 atoms): 66 s on 8 vCPUs (AMD EPYC)."]}